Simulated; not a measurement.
{"material": "amorphous C₅₀N₂₅Si₂₅ at 3.194 g/cm³", "family": "covalent amorphous films", "design": {"base": "C", "second": "Si", "second_percent": 25, "third": "N", "third_percent": 25, "fourth": null, "fourth_percent": 0, "packing": 103}, "nominal_atomic_percent": {"C": 50.0, "N": 25.0, "Si": 25.0}, "method": "One cell of this glass, which learned potentials quenched from the melt and DFT then relaxed. One cell's values scatter about the glass's. Springs hindered gas molecules from forming while it was hot, and where there is Si they also hinder any O from bonding to C or H. The density is an input. So fast a quench leaves far more dangling bonds than a real film has, and the composition may really crystallise or unmix. VASP then calculated the cells in r²SCAN+rVV10 at one k-point, without spin. A cell counts as relaxed if no force is over 0.15 eV/Å. A learned potential proposes how the ions follow a strain or a field, and directions in which it slides are pinned. That can leave one cell's modulus a fifth too high. The moduli are Voigt's averages, an upper bound. Neighbours are counted within 0.4 Å of the sum of their covalent radii but not across four-membered rings, and their means are over the atoms other than hydrogen. The mean bond length averages each kind of bond's median, and leaves out bonds to hydrogen. The formation energy is from the elements' crystals and molecules, whose runs had their own cutoff and k-meshes, with no correction. The electrons' responses are plain r²SCAN's. The spectrum is of independent electrons on a finer mesh, with the empty bands raised by HSE06's shift. The index is at 633 nm, from ε∞ in a finite field, with that spectrum's dispersion. A defect's absorption can pull a cell's index below √ε∞.", "check_against_measurements": {"summary": "Against measurements on deposited films, at their measured densities, this method's mean error, and its root-mean-square error in a change, were: Young's modulus 15% high and 31% (9 cases, and 4 with no value); index 31% high and 76% (10 cases, and 7 with no value); dielectric constant κ 4% low and 23% (13 cases, and 1 with no value). Over amorphous materials of all sorts, they were 1% high and 2% for 50 bond lengths, and 1% high and 13% for 53 coordination numbers. The index did no better than predicting no change. No formation energy or thermal conductivity was compared.", "properties": {"Young's modulus": {"bar": "missed, with an error in a change of 31%, against a bar of 22% and 143% for predicting no change", "least_change_taken_as_resolved": "37%"}, "dielectric constant κ": {"bar": "missed, with an error in a change of 23%, against a bar of 15% and 40% for predicting no change", "least_change_taken_as_resolved": "27%"}, "mean bond length": {"bar": "missed, with an error in a change of 2.7% among films, against a bar of 2% and 22% for predicting no change", "least_change_taken_as_resolved": "4%"}, "mean coordination number": {"bar": "missed, with an error in a change of 13% (15% among films), against a bar of 10% and 69% for predicting no change", "least_change_taken_as_resolved": "17%"}}, "failed": {"refractive index": "an error in a change of 76%, against a bar of 3.5% and 18% for predicting no change"}}, "caution": "Some of these results are doubtful; see the notes after them.", "atoms_in_the_cell": {"C": 48, "N": 24, "Si": 24}, "density_g_per_cm3": 3.194, "youngs_modulus_gpa": 346.912, "mean_coordination": 3.417, "mean_bond_length_angstrom": 1.625, "formation_energy_ev_per_atom": -0.103, "pressure_gpa": 18.029, "bulk_modulus_gpa": 261.424, "shear_modulus_gpa": 135.636, "failures": [], "structure_from_the_learned_potential": {"cubic_cell_side_angstrom": 9.379, "positions_angstrom": {"C": [[1.192, 1.169, 8.642], [5.443, 5.051, 5.021], [0.303, 8.287, 7.335], [2.87, 2.905, 8.705], [8.995, 1.614, 6.047], [5.479, 9.066, 8.552], [1.585, 2.452, 9.036], [5.216, 0.237, 7.326], [7.415, 0.971, 7.612], [5.827, 2.218, 6.226], [7.17, 0.807, 0.539], [3.772, 8.304, 5.981], [9.052, 2.002, 4.674], [0.031, 0.514, 9.102], [7.767, 4.339, 4.23], [7.598, 5.506, 0.585], [3.151, 1.096, 7.238], [7.629, 4.676, 1.692], [5.649, 3.709, 8.206], [7.818, 3.267, 1.553], [7.79, 7.943, 8.796], [4.055, 0.284, 6.443], [6.709, 2.985, 5.501], [2.011, 0.514, 7.727], [7.819, 2.8, 4.45], [6.237, 1.442, 1.284], [0.527, 3.354, 0.232], [6.997, 3.626, 8.31], [7.712, 6.993, 0.707], [1.591, 8.727, 7.097], [6.59, 6.196, 3.262], [8.732, 2.733, 6.902], [6.926, 2.328, 2.22], [6.214, 1.038, 6.845], [7.054, 2.003, 3.516], [3.623, 2.295, 7.706], [8.514, 1.26, 0.492], [7.7, 4.961, 8.616], [8.403, 0.502, 6.609], [2.406, 7.895, 6.222], [6.909, 9.281, 8.798], [5.534, 6.295, 4.282], [4.861, 2.973, 7.161], [7.354, 5.092, 3.038], [6.545, 4.299, 5.078], [8.745, 2.621, 0.783], [7.771, 2.474, 7.831], [9.089, 8.637, 8.547]], "N": [[3.605, 3.016, 4.757], [4.705, 0.696, 3.512], [8.054, 6.502, 6.061], [3.337, 5.312, 6.769], [1.634, 3.219, 2.874], [2.193, 0.895, 4.538], [1.092, 5.668, 5.107], [0.508, 5.673, 2.436], [1.359, 7.672, 0.818], [3.383, 0.225, 1.118], [6.581, 8.687, 5.252], [4.136, 3.057, 1.902], [3.212, 5.363, 3.398], [2.538, 5.095, 0.904], [7.226, 8.86, 2.74], [0.067, 8.421, 4.535], [4.972, 4.742, 8.94], [2.463, 7.728, 3.314], [3.508, 7.165, 8.759], [5.72, 6.697, 7.15], [4.879, 7.483, 1.74], [9.279, 3.976, 6.676], [1.111, 5.928, 8.045], [0.769, 0.51, 2.412]], "Si": [[5.413, 7.535, 5.67], [8.883, 5.147, 5.446], [8.905, 8.784, 2.965], [4.299, 8.332, 0.336], [3.255, 3.664, 3.25], [6.569, 7.469, 2.036], [1.181, 4.305, 1.647], [4.419, 6.012, 7.919], [6.36, 0.354, 3.907], [1.754, 8.657, 4.681], [2.011, 8.885, 1.824], [1.916, 6.15, 6.513], [7.328, 6.477, 7.588], [2.111, 6.449, 9.339], [4.153, 4.149, 5.883], [8.364, 8.222, 5.844], [1.679, 6.074, 3.596], [9.332, 7.096, 1.644], [4.079, 6.817, 3.13], [3.815, 1.304, 4.848], [4.517, 1.343, 1.888], [0.094, 4.592, 8.253], [3.74, 3.98, 0.472], [1.049, 1.769, 3.583]]}}, "structure_relaxed_by_dft": {"cubic_cell_side_angstrom": 9.379, "positions_angstrom": {"C": [[1.186, 1.174, 8.675], [5.504, 5.139, 5.058], [0.469, 8.145, 7.532], [2.834, 2.941, 8.679], [8.943, 1.513, 6.02], [5.404, 9.128, 8.515], [1.557, 2.469, 9.032], [5.106, 0.263, 7.31], [7.353, 0.849, 7.53], [5.827, 2.18, 6.191], [7.109, 0.801, 0.49], [3.71, 8.384, 5.8], [8.927, 1.831, 4.613], [0.006, 0.542, 9.107], [7.792, 4.328, 4.218], [7.633, 5.512, 0.569], [3.097, 1.115, 7.241], [7.647, 4.713, 1.675], [5.65, 3.658, 8.23], [7.757, 3.297, 1.506], [7.766, 7.96, 8.77], [3.984, 0.358, 6.391], [6.643, 2.95, 5.428], [2.049, 0.477, 7.83], [7.761, 2.764, 4.385], [6.164, 1.438, 1.211], [0.496, 3.354, 0.245], [7.001, 3.567, 8.306], [7.734, 7.022, 0.69], [1.717, 8.614, 7.307], [6.629, 6.223, 3.266], [8.713, 2.618, 6.871], [6.823, 2.387, 2.125], [6.208, 0.792, 6.553], [6.942, 2.081, 3.412], [3.585, 2.313, 7.687], [8.45, 1.295, 0.434], [7.697, 4.936, 8.592], [8.41, 0.369, 6.622], [2.428, 7.839, 6.332], [6.855, 9.278, 8.726], [5.616, 6.435, 4.328], [4.891, 2.92, 7.165], [7.383, 5.129, 3.042], [6.56, 4.327, 5.077], [8.708, 2.648, 0.788], [7.715, 2.376, 7.802], [9.072, 8.662, 8.563]], "N": [[3.639, 3.06, 4.741], [4.643, 0.733, 3.438], [8.12, 6.488, 6.049], [3.405, 5.28, 6.79], [1.589, 3.248, 2.93], [2.179, 0.933, 4.524], [1.163, 5.605, 5.129], [0.504, 5.708, 2.482], [1.319, 7.668, 0.824], [3.329, 0.224, 1.1], [6.351, 9.169, 5.439], [4.064, 3.066, 1.874], [3.258, 5.386, 3.407], [2.508, 5.103, 0.942], [7.231, 8.812, 2.921], [0.291, 8.332, 4.586], [4.993, 4.723, 8.947], [2.522, 7.722, 3.271], [3.523, 7.119, 8.808], [5.722, 6.772, 7.155], [4.906, 7.528, 1.728], [9.27, 3.876, 6.643], [1.147, 5.821, 8.055], [0.751, 0.524, 2.399]], "Si": [[5.399, 7.685, 5.692], [8.947, 5.079, 5.417], [8.934, 8.852, 3.129], [4.269, 8.355, 0.333], [3.234, 3.692, 3.245], [6.589, 7.497, 2.032], [1.127, 4.316, 1.679], [4.455, 6.015, 7.933], [6.285, 0.472, 3.857], [2.03, 8.638, 4.732], [1.979, 8.873, 1.831], [1.979, 6.098, 6.546], [7.323, 6.469, 7.565], [2.091, 6.437, 9.359], [4.223, 4.157, 5.875], [8.854, 8.038, 6.016], [1.711, 6.107, 3.614], [9.311, 7.142, 1.717], [4.137, 6.834, 3.129], [3.796, 1.351, 4.807], [4.441, 1.365, 1.831], [0.081, 4.532, 8.224], [3.702, 4.003, 0.459], [1.009, 1.764, 3.589]]}}, "notes_on_the_results": {"known_limit": "A later test found that the cells of amorphous C₅₀N₂₅Si₂₅ at 3.194 g/cm³ (a packing of 103) have partly unmixed. On average, C is 76% of the atoms in a cell's richer half and 19% in the other, where a random mix would give about 58% and 42%. The means over the cells may therefore depend on their size, and needn't be a uniform film's. "}, "run_times": ["melt and quenches on learned NEPs in LAMMPS, and an anneal on PET-MAD-S 1.6, 6 runs (96 atoms): 2,769 to 3,360 s each on 4 vCPUs (Intel Xeon).", "r²SCAN+rVV10 relaxation in VASP, 5 runs (96 atoms): 214 to 599 s each on 16 vCPUs (AMD EPYC, Intel Xeon).", "r²SCAN response to a field in VASP (96 atoms): 1,631 s on 16 vCPUs (AMD EPYC).", "r²SCAN+rVV10 force constants in VASP (96 atoms): 420 s on 16 vCPUs (AMD EPYC).", "r²SCAN+rVV10 elastic constants in VASP, 5 runs (96 atoms): 344 to 931 s each on 16 vCPUs (AMD EPYC, Intel Xeon).", "HSE06 levels in VASP, 3 runs (96 atoms): 81 to 379 s each on 16 vCPUs (AMD EPYC, Intel Xeon).", "r²SCAN optical spectrum in VASP, 3 runs (96 atoms): 154 to 528 s each on 16 vCPUs (AMD EPYC, Intel Xeon).", "r²SCAN response to a field in VASP, with no result, 2 runs: 41 to 1,516 s each on 16 vCPUs (AMD EPYC, Intel Xeon)."]}